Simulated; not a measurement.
{"formula": "Zn2TaN3", "space_group": "Cmc2_1", "property": "Seebeck coefficient against doping and temperature", "of": {"carriers": "electrons"}, "method": {"name": "Boltzmann equation at a constant relaxation time, on r²SCAN's bands with spin–orbit coupling", "program": "The DFT code and BoltzTraP2 26.3.1"}, "notes": ["BoltzTraP2 interpolated the bands from 137 k-points that symmetry leaves distinct, and misses further points near the edges by about 1 meV.", "Each mass is that of one parabolic band with as many electrons and the same conductivity or Seebeck coefficient.", "The values without an axis are for grains of all orientations side by side.", "While one sign of carrier conducts, the coefficient depends on how the relaxation time changes with energy, and not on its length. The second set of values has scattering in proportion to the density of states, which in doped crystals missed measurements by more, nearly always falling short, and sometimes had the wrong sign.", "Doping only moves the Fermi level in the static crystal's bands, which is crude at 10²¹ per cm³. Phonon drag and polarons are left out, and whether the crystal can be so doped or so heated isn't calculated.", "The remaining notes are on the crystal's structure and ground state.", "The gap in r²SCAN is typically 20 to 30% too narrow, by our tests."], "caution": "Some of these results are doubtful; see the notes after them.", "structure": {"cell": {"a": 9.798, "b": 5.733, "c": 5.376}, "sites": [["Zn", "8b", 0.1721, 0.1616, 0], ["Ta", "4a", 0, 0.3298, 0.4902], ["N", "4a", 0, 0.3462, 0.8588], ["N", "8b", 0.1596, 0.1699, 0.3776]], "relaxed_in": "r²SCAN", "starting_structure": "a calculated one from the Materials Project"}, "values": {"net_doping_per_cm3": [1e+18, 1e+19, 1e+20, 1e+21], "seebeck_coefficient_microvolt_per_K": {"300 K": [-476, -281, -113, -49], "600 K": [-577, -380, -196, -90], "900 K": [-650, -453, -264, -125]}, "seebeck_coefficient_with_scattering_by_density_of_states_microvolt_per_K": {"300 K": [-424, -232, -73, 21], "600 K": [-511, -314, -129, 0], "900 K": [-565, -368, -176, -31]}, "seebeck_coefficient_by_axis_microvolt_per_K": {"a": {"300 K": [-473, -278, -108, -27], "600 K": [-565, -368, -182, -62], "900 K": [-627, -429, -239, -95]}, "b": {"300 K": [-477, -282, -112, -47], "600 K": [-574, -377, -193, -80], "900 K": [-642, -445, -255, -111]}, "c": {"300 K": [-477, -282, -115, -55], "600 K": [-582, -385, -203, -100], "900 K": [-660, -463, -275, -136]}}, "conductivity_over_relaxation_time_1e18_per_ohm_m_s": {"300 K": [0.035, 0.34, 3.3, 24], "600 K": [0.032, 0.32, 3.0, 23], "900 K": [0.028, 0.28, 2.7, 21]}, "conductivity_over_relaxation_time_by_axis_1e18_per_ohm_m_s": {"a": {"300 K": [0.023, 0.23, 2.1, 12], "600 K": [0.02, 0.2, 1.8, 11], "900 K": [0.016, 0.16, 1.5, 9.5]}, "b": {"300 K": [0.022, 0.22, 2.1, 15], "600 K": [0.02, 0.2, 1.9, 13], "900 K": [0.017, 0.17, 1.6, 12]}, "c": {"300 K": [0.059, 0.59, 5.7, 46], "600 K": [0.056, 0.56, 5.4, 44], "900 K": [0.051, 0.5, 4.9, 41]}}, "fermi_level_above_the_conduction_band_bottom_eV": {"300 K": [-0.08, -0.01, 0.08, 0.3], "600 K": [-0.21, -0.09, 0.05, 0.28], "900 K": [-0.38, -0.2, -0.01, 0.25]}, "conductivity_mass_in_electron_masses": {"300 K": [0.82, 0.82, 0.85, 1.2], "600 K": [0.88, 0.89, 0.92, 1.2], "900 K": [1.0, 1.0, 1.1, 1.3]}, "seebeck_mass_in_electron_masses": {"300 K": [0.88, 0.88, 0.9, 1.7], "600 K": [0.95, 0.96, 1.0, 1.6], "900 K": [1.1, 1.1, 1.2, 1.6]}, "highest_power_factor_over_relaxation_time_1e10_W_per_m_K2_s": {"300 K": 5.8, "600 K": 18, "900 K": 33}, "doping_at_that_power_factor_per_cm3": {"300 K": 1e+21, "600 K": 1e+21, "900 K": 1e+21}, "seebeck_coefficient_at_that_power_factor_microvolt_per_K": {"300 K": -49, "600 K": -90, "900 K": -125}, "with_a_coefficient_of_at_least_100_microvolt_per_K": {"highest_power_factor_over_relaxation_time_1e10_W_per_m_K2_s": {"300 K": 4.2, "600 K": 17}, "doping_at_that_power_factor_per_cm3": {"300 K": 7e+19, "600 K": 7e+20}, "seebeck_coefficient_at_that_power_factor_microvolt_per_K": {"300 K": -134, "600 K": -101}}, "gap_of_these_bands_eV": 2.63}, "ground_state": {"method": "r²SCAN", "program": "dft", "energy_above_hull_meV_per_atom": 0, "magnetic_order": "none"}, "notes_on_the_results": {"notes": ["The bands have a gap of 2.63 eV, against a gap of 2.67 eV without spin–orbit coupling.", "Within 0.3 eV of their bottom, the conduction bands have minima at the zone-boundary point k = (1, 0, 0) (one valley) and at Γ (one valley, 0.24 eV higher). Here k is in the reciprocal axes of the conventional cell. Valleys with a barrier of under 15 meV between them count as one.", "The highest power factor is sought among the dopings of 10¹⁷ to 10²¹ per cm³ that give the coefficient the carriers' own sign, and leave the Fermi level within 0.5 eV of the gap. At 300, 600 and 900 K it is still rising at one of those limits. At 300 and 600 K its coefficient is under 100 μV/K in size, so the carriers' own conduction of heat would leave a poor thermoelectric."], "on_the_method": {"known_error": "In our only tests with gaps over 1 eV in r²SCAN, on three oxides and TiCoSb, whose gaps reach 2.2 eV, it fell short of all 14 measured coefficients, typically by a third."}}, "run_times": {"this_property": ["r²SCAN+SOC single point with band energies, 3 runs (12 atoms, 72 k-points): from 14 s (bands at 13 k-points) to 27 s (bands at 94 k-points) on 16 vCPUs (AMD EPYC), summing to 60 s.", "BoltzTraP2, band interpolation and Boltzmann transport (12 atoms, 20 bands, 137 irreducible k-points): 10 s on 4 vCPUs (AMD EPYC).", "BoltzTraP2, band interpolation and search for valleys (12 atoms, 20 bands, 137 irreducible k-points): 3 s on 4 vCPUs (AMD EPYC).", "Together these used 17 vCPU-minutes."]}}